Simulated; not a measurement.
{"formula": "Zr2CO", "space_group": "C2/c", "property": "optical response and colour of a metal", "method": {"name": "r²SCAN", "program": "dft", "known_error": "In our tests on 21 metals, its reflectance near 633 nm missed the measured one by 4 percentage points in the median, but by 19 to 28 in copper, TiN and AuAl₂, and in an earlier test by 38 in VN."}, "notes": ["The spectrum is that of independent particles, without local fields or spin–orbit coupling. The free electrons' damping isn't calculated, but taken as 0.1 eV. The transitions between bands are smeared by 0.1 eV, and their lifetimes, which would smooth peaks and dips, are left out.", "A reflectance is a flat surface's at normal incidence, and the colour is that of its mirror reflection in daylight. They and ε are means over polarisations. The film is free-standing and has that mean ε, and the sunlight is AM1.5G. The sphere is far smaller than the wavelength, and a value for a range is a mean over photon energy.", "The lowest plasmon is taken as the first energy at which ε₁ rises through zero with an ε₂ under 2, or under 5 if that zero is sharp. The strongest peak of energy loss can lie far higher. Over 8 eV ε₁ often grazes zero, so the plasmon can be many eV wide, and another zero could have counted. Its energy hasn't been tested against measurement."], "structure": {"cell": {"a": 6.583, "b": 13.122, "c": 5.7, "beta": 124.82}, "sites": [["Zr", "8f", 0.2289, 0.0623, 0.2317], ["Zr", "8f", 0.2393, 0.1876, 0.7297], ["C", "4e", 0, 0.1885, 0.25], ["C", "4e", 0, 0.9364, 0.25], ["O", "4e", 0, 0.4363, 0.25], ["O", "4e", 0, 0.6886, 0.25]], "relaxed_in": "r²SCAN", "starting_structure": "a calculated one from the Alexandria database"}, "values": {"unscreened_plasma_energy_of_free_electrons_eV": 4.98, "least_unscreened_plasma_energy_over_polarisations_eV": 3.17, "polarisation_of_plasmon_and_onset": "in the direction in which the crystal conducts best", "lowest_plasmon_eV": 16.6, "interband_onset_eV": null, "reflectance_percent": {"450 nm": 43, "550 nm": 67, "633 nm": 73, "650 nm": 73}, "permittivity_at_633_nm": {"ε1": -11, "ε2": 10}, "interband_ε2": {"0.5 eV": 49, "0.75 eV": 37, "1 eV": 34, "1.25 eV": 25, "1.5 eV": 22, "2 eV": 9.0, "3 eV": 3.7, "5 eV": 6.4}, "plasmonic_quality_−ε1/ε2_at_633_nm": 1.1, "colour_CIELAB": {"L*": 85, "a*": -3, "b*": 22, "C*": 22}, "sunlight_absorbed_by_an_opaque_piece_percent": 33, "daylight_through_a_10_nm_film_percent": 46, "width_of_hyperbolic_range_eV": 0.0, "absorption_of_a_small_sphere_in_water_um2_per_um3": {"400 to 700 nm": 39, "700 to 1350 nm": 3.9}, "mean_interband_ε2_from_800_to_2500_nm": 32}, "ground_state": {"method": "r²SCAN", "program": "dft", "energy_above_hull_meV_per_atom": 45, "magnetic_order": "none"}, "notes_on_the_results": {"notes": ["The free electrons' plasma energy is 4.98 eV (6.2 along b, 5.2 at 21° from c and 3.2 at 56° from a). The plasmon is given for light polarised in the direction in which the crystal conducts best. That polarisation's ε₁ first rises through zero at 3.06 eV, but with an ε₂ of 3.2 that is too damped to count as a plasmon. With such a loss a zero counts only if its width is under a fifth of its energy, and this one's width is 1.14 eV. The lowest zero that is sharp, or has little loss, is the plasmon at 16.60 eV.", "Up to 8 eV, the mean ε₂ of the transitions between bands has a local peak of 8.0 at 6.2 eV. For light polarised in the direction in which the crystal conducts best, the ε₂ of the transitions between bands is already over 1 at 0.3 eV, the lowest energy that is looked at, so no onset is given. A clear window, in which it stays under 1 just above the plasmon, is looked for only where the plasmon lies under 5 eV.", "At 633 nm, by axis, ε is −13 + 9.9i at 23° from c, −12 + 6.6i along b and −8.7 + 13i at 12° from a. Depending on the polarisation, the reflectance runs from 65 to 77%, a contrast of 12 points.", "Between 0.5 and 5 eV, a small sphere of it in water absorbs with its most prominent peak at 2.66 eV, where its cross-section for each volume is 68 μm² per μm³ and ε is −2.8 + 3.3i. The sphere's plasmon needs ε₁ near −3.5 and a small ε₂.", "From 0.50 eV to 1.36 eV, ε₁ is negative for one polarisation and positive for another, and that is the widest of several such stretches. But to count as hyperbolic it has to be larger in size than ε₂ in both, and no such range is 0.05 eV wide. Within that stretch it comes nearest at 0.68 eV, where ε is −85 + 45i along b and 22 + 38i at 62° from a.", "The remaining notes are on the crystal's structure and ground state.", "Another structure of this formula, one built by analogy with a form of Zr₆C₃O₂N, in space group R-3m, lies 18 meV per atom below the crystal."]}, "run_times": {"this_property": ["r²SCAN single point with independent-particle optics (16 atoms, 320 k-points, 105 empty bands): 45 min on 16 vCPUs (AMD EPYC)."]}}